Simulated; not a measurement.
{"material": "amorphous B₄₄N₄₁H₈C₇ at 2.928 g/cm³", "nominal_atomic_percent": {"B": 44.0, "C": 7.0, "H": 8.0, "N": 41.0}, "how_its_cells_were_made": "Learned potentials (NEPs) cooled 6 melts of about 106 atoms (starting temperature 4000 K) at 35 to 560 K/ps, at the stated density. Of several coolings of each, the amorphous one of lowest energy was annealed by the learned potential PET-MAD. The amorphous ones were 6 from NEP89. VASP, in r²SCAN+rVV10 without spin, then relaxed each glass's atoms at 0 K. Springs hindered gas molecules from forming while it was hot. The density is an input. So fast a quench leaves far more dangling bonds than a real film has, and the composition may really crystallise or unmix.", "cells": 6, "density": {"method": "It's an input.", "g_per_cm3": 2.93}, "pressure": {"method": "The static pressure at that density, in r²SCAN+rVV10 by our DFT code.", "known_error": "It was within 1.5 GPa of VASP's in 19 films. It depends on the quench, and isn't a prediction of a deposited film's stress.", "caution": "Some of these results are doubtful; see the notes after them.", "gpa": 12.9, "notes_on_the_results": {"caution": ["At this density the quenched network is strongly compressed, so the values below aren't those of a film that is free of stress."]}}, "thermal_conductivity": {"method": "Calculated by the harmonic theory of Allen and Feldman, in r²SCAN+rVV10 without spin, by our plane-wave PAW DFT code. That relaxed each cell's atoms again at its volume, to 0.003 eV/Å, and found its force constants by perturbation theory, at 500 eV and the k-point (¼, ¼, ¼). They were interpolated to 4×4×4 wavevectors, with the long-ranged forces of the Born charges. Those forces are left out in cell 3, where the filled and empty levels at that k-point, which may be a defect's, lie within 0.5 eV, and the levels there are smeared by 0.05 eV. A mode's diffusivity sums its couplings to the others by the heat flux, and we gave that sum's delta function a Gaussian's standard deviation of 2.5 to 2.6 meV, which is four spacings of the lower half of the modes. The modes have Bose–Einstein statistics, and the structure is frozen at every temperature. Anharmonicity, the long free paths of sound waves, any electrons' heat and a film's interfaces are left out.", "known_error": "It failed its check, and can read far too low. For 17 films of silicon nitride, silicon and carbon at room temperature, it gave a median 0.7 of the measured value, and 0.4 to 1.0 for eight in ten. It told them apart no better than one constant does. Hydrogenated silicon came out at a third of the measured value, and a bulk diamond-like carbon at under a tenth. Three carbon films read 0.8 to 1.5 at room temperature, and 0.4 to 0.9 at 100 K.", "numerical_tests": "In tests on ten networks' cells, more k-points moved the value at 300 K by 1% or less, and the Born charges' forces by up to 3%. Twice the atoms raised silicon's by 11%. VASP's force constants, with our own sum, agreed within about 1% in one cell.", "cautions": ["Some of these results are doubtful; see the notes after them."], "at_300_k_w_per_m_k": 1.95, "its_standard_error_over_the_cells": 0.03, "by_cell_at_300_k_w_per_m_k": {"1": 1.99, "2": 1.93, "3": 1.89, "4": 1.97, "5": 2.06, "6": 1.84}, "thermal_diffusivity_at_300_k_mm2_per_s": 0.827, "by_temperature_w_per_m_k": {"100 K": 0.455, "150 K": 0.856, "200 K": 1.26, "250 K": 1.63, "300 K": 1.95, "400 K": 2.42, "500 K": 2.74, "600 K": 2.95}, "notes_on_the_results": {"cautions": ["In cells 2, 3, 4, 5 and 6, halving or doubling the Gaussian changes the value at 300 K by 10 to 12%.", "In every cell, halving or doubling the Gaussian changes the value at 100 K by 26 to 39%."]}}, "minimum_thermal_conductivity": {"method": "Cahill and Pohl's formula, for comparison, with the speeds of sound from Voigt's averages of VASP's r²SCAN+rVV10 elastic constants. For those a learned potential proposed how the ions follow a strain.", "known_error": "For 17 films, the value at 300 K was a median 0.75 of the measured one, and 0.55 to 1.5 for eight in ten. It told them apart no better than one constant does.", "longitudinal_and_transverse_speeds_km_per_s": [13.4, 7.89], "at_300_k_w_per_m_k": 1.9, "at_high_temperature_w_per_m_k": 4.7}, "thermodynamics": {"method": "Our harmonic sums over the same r²SCAN+rVV10 modes of our DFT code, at constant volume.", "known_error": "They weren't checked against measurements. They leave out anharmonicity, expansion, the glass transition and the configurational entropy.", "heat_capacity_j_per_g_k": {"100 K": 0.0997, "150 K": 0.249, "200 K": 0.431, "250 K": 0.622, "300 K": 0.805, "400 K": 1.12, "500 K": 1.36, "600 K": 1.53}, "vibrational_entropy_at_300_k_j_per_k_and_mole_of_atoms": 5.09, "zero_point_energy_mev_per_atom": 165.0}, "vibrations": {"method": "Our sums over the same harmonic r²SCAN+rVV10 modes and Allen–Feldman diffusivities of our DFT code, with the cells pooled. A participation ratio is 1 where all atoms share a mode's energy equally.", "known_error": "They weren't checked against measurements. In four cells of various glasses, VASP's wavenumbers agreed within about 5 cm⁻¹ (root mean square). So small a cell describes the lowest band poorly, and overstates a localised mode's participation ratio.", "columns": ["per cent of the modes", "their mean diffusivity in mm²/s", "per cent of the conductivity at 300 K", "their mean participation ratio at Γ", "per cent of the infrared intensity at Γ, by the Born charges of cells 1, 2, 4, 5 and 6"], "by_wavenumber_per_cm": {"0 to 200": [1.7, 2.85, 15.5, 0.22, 0.4], "200 to 400": [10.3, 1.048, 29.7, 0.4, 1.7], "400 to 600": [17.2, 0.778, 27.6, 0.49, 3.5], "600 to 800": [19.4, 0.663, 18.1, 0.47, 9.7], "800 to 1000": [16.4, 0.444, 6.3, 0.38, 16.4], "1000 to 1200": [15.9, 0.281, 2.2, 0.34, 26.3], "1200 to 1400": [11.2, 0.187, 0.6, 0.22, 21.8], "1400 to 1600": [4.8, 0.135, 0.1, 0.1, 14.2], "1600 to 1800": [0.4, 0.027, 0.0, 0.02, 0.5], "1800 to 2000": [0.1, 0.0, 0.0, 0.01, 0.0], "2000 to 2200": [0.1, 0.01, 0.0, 0.01, 0.8], "2200 to 2400": [0.1, 0.014, 0.0, 0.01, 0.5], "2400 to 2600": [0.2, 0.001, 0.0, 0.01, 0.3], "2600 to 2800": [0.3, 0.012, 0.0, 0.01, 1.0], "2800 to 3000": [0.1, 0.0, 0.0, 0.01, 0.0], "3000 to 3200": [0.4, 0.003, 0.0, 0.01, 0.8], "3200 to 3400": [0.5, 0.0, 0.0, 0.01, 0.5], "3400 to 3600": [0.8, 0.001, 0.0, 0.01, 1.5], "3600 to 3800": [0.1, 0.0, 0.0, 0.01, 0.0]}}, "dielectric_response": {"method": "Perturbation theory in r²SCAN+rVV10 by our DFT code, on a shifted 2×2×2 mesh, with the ions' part from the harmonic modes at Γ. One soft mode can dominate that part in a cell, so these are medians over cells 1, 2, 4, 5 and 6.", "known_error": "These weren't checked against measurements, and defect levels in a quenched cell's gap can inflate them. In 16 cells the electronic constant was a median 7% above that of a method in VASP, and the static one 11%.", "electronic_dielectric_constant": 5.17, "static_dielectric_constant": 8.34, "mean_born_charges_e": {"B": 1.97, "C": -0.33, "H": 0.09, "N": -2.1}}, "run_times": ["r²SCAN+rVV10 relaxation, perturbation theory with a field and Allen–Feldman sums in our DFT code, 5 runs (103 to 107 atoms): 273 to 417 s each on 16 vCPUs (AMD EPYC).", "r²SCAN+rVV10 relaxation, perturbation theory and Allen–Feldman sums in our DFT code (107 atoms): 243 s on 16 vCPUs (AMD EPYC)."]}